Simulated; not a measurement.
{"formula": "La12Co5Bi", "space_group": "Immm", "property": "magnetic ordering temperature, exchange couplings and magnons", "method": {"name": "r²SCAN linear response, with a classical Monte Carlo", "program": "The DFT code and UppASD 6.0.2"}, "notes": ["These values belong to the calculated collinear order, which may well not be the real one, and another order would have others.", "The spins are turned slightly, with all the electrons free to relax, and the energy is mapped on E = −Σ J e·e over pairs of unit vectors, so a positive J favours parallel spins.", "The Curie–Weiss temperature is much rougher than an ordering temperature, and can have the wrong sign where couplings compete.", "A coupling's neighbours are the number of such pairs that an atom of its first site has, on average.", "An element's sites are numbered as they come in the structure.", "The values leave out spin–orbit coupling.", "The remaining notes are on the crystal's structure and ground state.", "r²SCAN puts the magnetic metals Cr, Fe and Co too low in energy beside many of their compounds, so one that has been made can seem unstable, most of all where that element is among its competing phases.", "r²SCAN can give a metal moments that are too large, or that the real one lacks, and can choose the wrong order."], "caution": "Some of these results are doubtful; see the notes after them.", "values": {"curie_temperature_K": 122, "mean_field_temperature_K": 328, "curie_weiss_temperature_K": 249, "model_keeps_the_order": true, "magnon_bandwidth_meV": 386, "mean_spins_by_hirshfeld_partitioning_μB": {"Co1": 0.45, "Co3": 0.86}, "chief_couplings": [{"pair": "Co3–Co3", "distance_Å": 2.33, "neighbours": 1, "spins": "parallel", "J_meV": 67.6}, {"pair": "Co3–Co3", "distance_Å": 7.66, "neighbours": 4, "spins": "parallel", "J_meV": 0.6}, {"pair": "Co3–Co3", "distance_Å": 8.79, "neighbours": 8, "spins": "parallel", "J_meV": 0.49}, {"pair": "Co1–Co3", "distance_Å": 5.11, "neighbours": 4, "spins": "opposed", "J_meV": -1.8}, {"pair": "Co1–Co3", "distance_Å": 6.46, "neighbours": 4, "spins": "opposed", "J_meV": -1.9}]}, "structure": {"cell": {"a": 9.954, "b": 10.179, "c": 10.296}, "sites": [["La", "8l", 0, 0.1853, 0.1867], ["La", "8m", 0.3185, 0, 0.3242], ["La", "8n", 0.3048, 0.1806, 0], ["Co", "2a", 0, 0, 0], ["Co", "4g", 0, 0.3638, 0], ["Co", "4j", 0.5, 0, 0.113], ["Bi", "2c", 0.5, 0.5, 0]], "relaxed_in": "r²SCAN", "starting_structure": "a calculated one from the Alexandria database"}, "ground_state": {"method": "r²SCAN", "program": "dft", "energy_above_hull_meV_per_atom": 57, "magnetic_order": "ferrimagnetic"}, "notes_on_the_results": {"notes": ["In this calculation it is a metal. The moment on La3 (0.18 μB) counts as induced, and not as a spin. Induced moments are by Hirshfeld's partitioning. The spins of Co1 and Co3 are given the atoms' own moments, by Hirshfeld's partitioning, since the DFT code's figure for the moment that turns with each is much smaller, or of the other sign. The magnons depend on that choice, and are rough.", "All of one atom's couplings add up to: Co1 +17.6, Co3 +91.8 meV. In such a sum each counts as positive where it favours this order. The model fades them out between 12 and 24 Å, and each sum is of the faded ones, though the chief couplings are given whole. In the model, parallel spins lie 12 meV per spin above this order, with the structure held.", "In the model this order is stable against every small turn, so no spiral, canting or other order lies lower.", "Moments this small change their size as they turn, which the model leaves out, so the temperatures may be wrong by a factor of two or more. In a ferrimagnet the Curie–Weiss temperature describes only the susceptibility far above the transition, and says little about the transition itself.", "The magnons are from linear spin-wave theory without anisotropy, and the stiffness D of ħω = Dq² is 8300 meV Å², the geometric mean of three principal values that run from 6800 to 9200. That is an exchange stiffness A of 1.5 pJ/m. The stiffness is for the crystal's own net moment, which is 0.18 times the sum of the model's spins. With the two so far apart, neither stiffness is given as a value. The higher magnons would be broadened by the electrons' spin flips. The model holds these small moments at a fixed size, so its magnons may be far off.", "The response is on a k-mesh of 192 points, with a smearing of 0.1 eV.", "A metal's distant couplings converge slowly. In our test on 142 metals of up to 16 atoms, by the force theorem, a k-mesh 1.5 times as fine, with the couplings faded out by 36 Å, changed the mean-field temperature by a median 1%. It changed those stiffnesses and magnon speeds that we would give as values by a median 3%, and one in ten by over 14%, and it reversed the order's stability against small turns in 9 of the metals."]}, "run_times": {"this_property": ["r²SCAN single point (18 atoms, 3×3×3 k-mesh, spin-polarised, light settings): 56 s on 4 vCPUs (Intel Xeon).", "r²SCAN single point with exchange couplings (18 atoms, 192 k-points, spin-polarised): 28 min on 16 vCPUs (Intel Xeon).", "UppASD, classical Heisenberg Monte Carlo temperature scan with the model's ground state and spin waves (3 spins and 501 couplings per cell, supercells of some thousands of spins): 3.4 min on 2 vCPUs (AMD EPYC).", "Together these used 7.6 vCPU-hours."]}}